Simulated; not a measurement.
{"formula": "InNbO3", "space_group": "R-3", "property": "Seebeck coefficient against doping and temperature", "of": {"carriers": "holes"}, "method": {"name": "Boltzmann equation at a constant relaxation time, on r²SCAN's bands with spin–orbit coupling", "program": "The DFT code and BoltzTraP2 26.3.1", "known_error": "In our only tests with gaps over 1 eV in r²SCAN, on three oxides and TiCoSb, whose gaps reach 2.2 eV, it fell short of all 14 measured coefficients, typically by a third."}, "notes": ["BoltzTraP2 interpolated the bands from 328 k-points that symmetry leaves distinct, and misses further points near the edges by about 1 meV.", "Each mass is that of one parabolic band with as many holes and the same conductivity or Seebeck coefficient. Those are of the holes alone, and count the undoped crystal's own among them.", "The values without an axis are for grains of all orientations side by side.", "While one sign of carrier conducts, the coefficient depends on how the relaxation time changes with energy, and not on its length. The second set of values has scattering in proportion to the density of states, which in doped crystals missed measurements by more, nearly always falling short, and sometimes had the wrong sign.", "The highest power factor is sought among the dopings of 10¹⁷ to 10²¹ per cm³ that give the coefficient the carriers' own sign, and leave the Fermi level within 0.5 eV of the gap.", "Doping only moves the Fermi level in the static crystal's bands, which is crude at 10²¹ per cm³. Phonon drag and polarons are left out, and whether the crystal can be so doped or so heated isn't calculated.", "The remaining notes are on the crystal's structure and ground state.", "The gap of an oxide of Zn, Cd, In or tetravalent Sn in r²SCAN is often half the real one."], "caution": "Some of these results are doubtful; see the notes after them.", "values": {"net_doping_per_cm3": [1e+18, 1e+19, 1e+20, 1e+21], "seebeck_coefficient_microvolt_per_K": {"300 K": [421, 229, 79, 19], "600 K": [513, 317, 140, 39], "900 K": [523, 371, 186, 59]}, "seebeck_coefficient_with_scattering_by_density_of_states_microvolt_per_K": {"300 K": [370, 183, 48, -6], "600 K": [459, 264, 94, 4], "900 K": [500, 313, 130, 16]}, "seebeck_coefficient_by_axis_microvolt_per_K": {"a": {"300 K": [422, 230, 79, 25], "600 K": [515, 319, 142, 48], "900 K": [532, 375, 191, 69]}, "c": {"300 K": [420, 228, 76, -19], "600 K": [508, 312, 132, -22], "900 K": [494, 357, 167, -15]}}, "conductivity_over_relaxation_time_1e18_per_ohm_m_s": {"300 K": [0.049, 0.49, 4.5, 30], "600 K": [0.046, 0.46, 4.4, 29], "900 K": [0.049, 0.43, 4.1, 28]}, "conductivity_over_relaxation_time_by_axis_1e18_per_ohm_m_s": {"a": {"300 K": [0.056, 0.56, 5.3, 39], "600 K": [0.053, 0.53, 5.1, 38], "900 K": [0.057, 0.5, 4.8, 38]}, "c": {"300 K": [0.034, 0.34, 3.1, 12], "600 K": [0.032, 0.31, 2.9, 11], "900 K": [0.033, 0.28, 2.6, 10]}}, "undoped_seebeck_coefficient_microvolt_per_K": {"600 K": 448, "900 K": 349}, "undoped_seebeck_coefficient_with_scattering_by_density_of_states_microvolt_per_K": {"600 K": 885, "900 K": 589}, "undoped_seebeck_coefficient_by_axis_microvolt_per_K": {"a": {"600 K": 504, "900 K": 384}, "c": {"600 K": 282, "900 K": 237}}, "undoped_conductivity_over_relaxation_time_1e18_per_ohm_m_s": {"600 K": 0.00034, "900 K": 0.019}, "undoped_conductivity_over_relaxation_time_by_axis_1e18_per_ohm_m_s": {"a": {"600 K": 0.00038, "900 K": 0.021}, "c": {"600 K": 0.00026, "900 K": 0.013}}, "undoped_carriers_of_each_sign_per_cm3": {"600 K": 5600000000000000.0, "900 K": 3.4e+17}, "fermi_level_below_the_valence_band_top_eV": {"300 K": [-0.06, 0.01, 0.13, 0.49], "600 K": [-0.18, -0.06, 0.11, 0.48], "900 K": [-0.31, -0.14, 0.07, 0.47]}, "conductivity_mass_in_electron_masses": {"300 K": [0.58, 0.58, 0.62, 0.94], "600 K": [0.61, 0.61, 0.65, 0.96], "900 K": [0.65, 0.66, 0.69, 0.99]}, "seebeck_mass_in_electron_masses": {"300 K": [0.57, 0.57, 0.59, 0.63], "600 K": [0.58, 0.58, 0.6, 0.65], "900 K": [0.6, 0.6, 0.61, 0.66]}, "highest_power_factor_over_relaxation_time_1e10_W_per_m_K2_s": {"300 K": 3.1, "600 K": 8.5, "900 K": 15}, "doping_at_that_power_factor_per_cm3": {"300 K": 4e+19, "600 K": 1e+20, "900 K": 2e+20}, "seebeck_coefficient_at_that_power_factor_microvolt_per_K": {"300 K": 132, "600 K": 135, "900 K": 143}, "gap_of_these_bands_eV": 1.08}, "structure": {"cell": {"a": 5.294, "c": 21.86}, "sites": [["In", "6c", 0, 0, 0.1156], ["Nb", "6c", 0, 0, 0.3419], ["O", "18f", 0.003, 0.375, 0.95]], "relaxed_in": "r²SCAN", "starting_structure": "a calculated one from the Open Quantum Materials Database"}, "ground_state": {"method": "r²SCAN", "program": "dft", "energy_above_hull_meV_per_atom": 61, "magnetic_order": "none"}, "notes_on_the_results": {"notes": ["The undoped crystal's own electrons and holes change the coefficient by 10 μV/K or more up to 10¹⁸ per cm³ at 900 K, and the second set's often at heavier doping and lower temperature too. Those values hang on the gap, and on giving electrons and holes the same relaxation time. r²SCAN usually makes a gap too narrow. HSE06 gives these bands a gap of 1.53 eV.", "The bands have a gap of 1.08 eV, against a gap of 1.09 eV without spin–orbit coupling.", "Within 0.3 eV of their top, the valence bands have maxima at Γ (one valley).", "The undoped values hang on the gap, and the coefficient above all on the assumption that electrons and holes have the same relaxation time. At 600 K they hold only for a perfect crystal, since a real one's defects can outnumber so few carriers. At 600 K the coefficient can be tens of μV/K off, since the sums count no state over 18 kT from the Fermi level. At 300 K the gap is too wide for the sums to give them.", "The remaining notes are on the crystal's structure and ground state.", "The crystal's relaxation moved far from the starting structure."]}, "run_times": {"this_property": ["r²SCAN+SOC single point with band energies, 3 runs (10 atoms, 81 k-points): from 10 s (bands at 35 k-points) to 28 s (bands at 201 k-points) on 16 vCPUs (AMD EPYC), summing to 63 s.", "BoltzTraP2, band interpolation and Boltzmann transport (10 atoms, 7 bands, 328 irreducible k-points): 6 s on 4 vCPUs (Intel Xeon).", "BoltzTraP2, band interpolation and search for valleys (10 atoms, 7 bands, 328 irreducible k-points): 3 s on 4 vCPUs (Intel Xeon).", "Together these used 17 vCPU-minutes."]}}